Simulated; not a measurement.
{"formula": "CdVO3", "space_group": "Pnma", "property": "magnetic ground state among collinear orders", "method": {"name": "r²SCAN+U (U = 1 eV on V)", "program": "dft", "known_error": "On oxides and halides with a U in our tests, it told rightly whether a magnet has a net moment or is an antiferromagnet in 158 of 184, missed measured ordered moments by 0.3 μB on average, and gave an order to 10 of 11 that really have none. Its competing phases and elements may have used one too. Put on one zero, their energies agreed within 0.13 meV per atom in nine of ten, but about one magnetic run in fifty ended in another state."}, "notes": ["The moments are spins alone, and a site's is that within a sphere whose radius is about 0.4 of its atom's shortest bond.", "A label such as O3 counts that element's sites, in the structure's order.", "A U can give moments to a compound with one d electron that really has none, as it does the metal SrVO₃, and VO₂, whose ions really pair."], "caution": "Some of these results are doubtful; see the notes after them.", "values": {"magnetic_order": "ferromagnetic", "kind_of_order_is_decided_in_this_method": true, "net_moment_μB_per_formula_unit": 1.0, "magnetisation_T": 0.17, "site_moments_μB": {"V": 0.73, "O3": -0.07}, "list_of_orders": [{"order": "parallel spins", "energy_meV_per_magnetic_atom": 0}, {"order": "spins opposed in none of the V–V pairs at 3.05 Å, none at 3.57 Å, none at 5.25 Å, all at 5.78 Å and all at 7.37 Å", "energy_meV_per_magnetic_atom": 0.7}, {"order": "spins opposed in none of the V–V pairs at 3.05 Å, none at 3.57 Å, all at 5.25 Å, half at 5.78 Å and half at 7.37 Å", "energy_meV_per_magnetic_atom": 2.3}, {"order": "spins opposed in half of the V–V pairs at 3.05 Å, none at 3.57 Å, none at 5.25 Å, half at 5.78 Å and half at 7.37 Å", "energy_meV_per_magnetic_atom": 6.5}, {"order": "spins opposed in all of the V–V pairs at 3.05 Å, none at 3.57 Å, none at 5.25 Å, none at 5.78 Å and all at 7.37 Å", "energy_meV_per_magnetic_atom": 12.3}]}, "measured": ["The measured magnetic order is ferromagnetic, at 2 K, by SQUID magnetometry, on a polycrystal (Tsirlin et al., arXiv:1104.2495, 2011).", "The measured net moment is about 1 μB per formula unit, at 2 K, by SQUID magnetometry, on a polycrystal (Tsirlin et al., arXiv:1104.2495, 2011).", "A real order can be non-collinear, or repeat over a longer distance than any of the few arrangements that are calculated.", "A measured moment includes the orbital part, which a calculation without spin–orbit coupling leaves out.", "Measured: net moment 0.2 μB/atom (roughly, at 2 K, by SQUID magnetometry, on a polycrystal)."], "structure": {"cell": {"a": 14.31, "b": 3.574, "c": 5.254}, "sites": [["Cd", "4c", 0.1802, 0.25, 0.127], ["V", "4c", 0.4186, 0.25, 0.0807], ["O", "4c", 0.056, 0.25, 0.4556], ["O", "4c", 0.3071, 0.25, 0.8874], ["O", "4c", 0.3889, 0.25, 0.3878]], "relaxed_in": "r²SCAN+U (U = 1 eV on V)", "starting_structure": "a measured one from the Crystallography Open Database"}, "ground_state": {"method": "r²SCAN+U", "program": "dft", "energy_above_hull_meV_per_atom": 0}, "notes_on_the_results": {"notes": ["By their coarse meshes of k-points, the list's energies can be several meV off.", "This is the lowest state found from 15 collinear starts. The list's distances and energies, per V, are from rougher runs with fewer k-points, on the structure relaxed from parallel spins. With the full k-points, and relaxed only where that promised a gain, the best other state lies 0.7 meV per V higher. The list leaves out further states, from +8.5 up.", "The electrons with a U may settle in several states, and this is the lowest that a search found in this cell."]}}